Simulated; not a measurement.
{"formula": "La2Pd2Ga", "space_group": "Immm", "property": "relaxed structure and formation energy", "method": {"name": "r²SCAN", "program": "dft", "known_error": "On alloys and other crystals with few anions or none in our tests, it missed measured formation enthalpies by 0.05 eV per atom and volumes by 1.5% on average. Its competing phases and elements may have used one too. Put on one zero, their energies agreed within 0.13 meV per atom in nine of ten, but about one magnetic run in fifty ended in another state."}, "notes": ["A learned potential took the relaxation's first steps, and DFT finished it. No distortion of lower symmetry was looked for, except any that an order of spins or orbitals brings, so the crystal may be unstable against one.", "The hull is built from a list of measured and predicted phases of these elements, in the same method. Most of those were relaxed by a learned potential and then loosely by DFT, which in a few left the potential's cell as it was.", "In our tests the cohesive energies of 22 transition metals missed by 0.4 eV per atom on average, and a compound carries its elements' errors in proportion.", "The states at the Fermi level are averaged over about 0.1 eV.", "The formation energy is relative to double hcp La, fcc Pd (ferromagnetic in r²SCAN, unlike the real metal; the moments lower that metal by about 10 meV per Pd atom) and α-Ga."], "caution": "Some of these results are doubtful; see the notes after them.", "values": {"formation_energy_eV_per_atom": -0.847, "energy_above_hull_meV_per_atom": 25, "cohesive_energy_eV_per_atom": 4.63, "band_gap_eV": 0.0, "states_at_fermi_level_per_eV_per_atom": 0.67, "unenhanced_sommerfeld_coefficient_mJ_per_K2_per_mol_of_atoms": 1.57, "density_g_per_cm3": 8.11, "volume_Å3_per_atom": 22.96, "magnetic_order": "none", "dimensions_of_bonding": 3, "is_polar": false, "nearest_neighbours_Å": {"Pd–Ga": 2.73, "La–Pd": 3.0}, "neighbours": {"La": "6 Pd (2 at 3.00 and 4 at 3.20 Å), 4 Ga (2 at 3.37 and 2 at 3.47 Å) and 5 La (1 at 3.50 and 4 at 3.78 Å)", "Pd": "2 Ga at 2.73 Å, 2 Pd at 2.79 and 2.97 Å and 6 La (2 at 3.00 and 4 at 3.20 Å)", "Ga": "4 Pd at 2.73 Å and 8 La (4 at 3.37 and 4 at 3.47 Å) [icosahedron]"}, "lowest_mixture_of_other_formulas": [{"formula": "LaPdGa", "space_group": "Pnma", "share_of_atoms": 0.6, "formation_energy_eV_per_atom": -0.89, "structure_is_by_analogy": true}, {"formula": "LaPd", "space_group": "Cmcm", "share_of_atoms": 0.4, "formation_energy_eV_per_atom": -0.844, "structure_is_from": "the Materials Project"}], "energy_above_that_mixture_meV_per_atom": 25}, "structure": {"cell": {"a": 4.573, "b": 5.764, "c": 8.708}, "sites": [["La", "4i", 0, 0, 0.299], ["Pd", "4g", 0, 0.2576, 0], ["Ga", "2b", 0, 0.5, 0.5]], "relaxed_in": "r²SCAN", "before_relaxation": {"source": "a calculated one from the Alexandria database", "space_group": "Immm", "cell": {"a": 4.57, "b": 5.789, "c": 8.778}, "sites": [["La", "4i", 0, 0, 0.2993], ["Pd", "4g", 0, 0.258, 0], ["Ga", "2b", 0, 0.5, 0.5]]}}, "notes_on_the_results": {"notes": ["Learned potentials relaxed some other structures of this formula and put them higher, and DFT didn't calculate them, so one may still be lower. The nearest is in space group P4/mbm, and is estimated to lie about 20 meV per atom higher.", "The relaxed crystal is itself among the listed phases, one from Alexandria.", "No lower state came from starting with parallel or opposed spins."]}, "run_times": {"relaxation_and_ground_state": ["The learned potential PET-MAD, first guess at the structure, which DFT may not use (5 atoms): 14 s on 4 vCPUs (AMD EPYC).", "r²SCAN single point, 9 runs: from 8 s (5 atoms, 256 k-points, spin-polarised, light settings) to 30 s (10 atoms, 128 k-points, spin-polarised, light settings) on 4 vCPUs (AMD EPYC), summing to 2.5 min.", "r²SCAN single point, 2 runs (10 atoms, 128 k-points, spin-polarised, light settings): 9 to 10 s each on 16 vCPUs (AMD EPYC).", "r²SCAN relaxation (5 atoms, 384 k-points, 6 steps): 20 s on 4 vCPUs (AMD EPYC).", "r²SCAN single point with band energies (5 atoms, 576 k-points, bands at 300 k-points): 27 s on 4 vCPUs (AMD EPYC).", "Together these used 19 vCPU-minutes."]}}